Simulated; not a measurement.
{"formula": "La6Ru2N", "space_group": "P2_1/c", "property": "Mössbauer parameters", "of": {"nucleus": "99Ru"}, "method": {"name": "r²SCAN", "program": "dft", "known_error": "In our tests its isomer shifts missed 11 measured ones by 0.06 mm/s on average, of a range of 1.9."}, "notes": ["The parameters are for atoms at rest. Velocities are for the γ ray of 89.4 keV. The coupling is eQVzz, for the excited level's tabulated quadrupole moment Q of +231 mb (Stone, IAEA, INDC(NDS)-0833, 2021).", "The isomer shift is against Ru metal, from the density at the nucleus by a straight line that is fitted to the measured shifts of 11 sites. Four of those are complex ions, which we calculated in salts of our own choice. We haven't compared this nucleus's calculated couplings with measured ones."], "structure": {"cell": {"a": 6.841, "b": 7.256, "c": 12.008, "beta": 124.03}, "sites": [["La", "4e", 0.0992, 0.1893, 0.4335], ["La", "4e", 0.2551, 0.6644, 0.4402], ["La", "4e", 0.3595, 0.0717, 0.2433], ["Ru", "4e", 0.2294, 0.1039, 0.7578], ["N", "2a", 0, 0, 0]], "relaxed_in": "r²SCAN", "starting_structure": "a calculated one from the Alexandria database"}, "values": {"sites": {"Ru": {"isomer_shift_mm_per_s": 0.12, "quadrupole_coupling_mm_per_s": 0.96, "Vzz_1e21_V_per_m2": 12.4, "asymmetry": 0.48, "Vzz_axis": "towards a neighbouring La"}}}, "ground_state": {"method": "r²SCAN", "program": "dft", "energy_above_hull_meV_per_atom": 25, "magnetic_order": "none"}, "notes_on_the_results": {"notes": ["By Löwdin's projections, Ru's d orbitals hold 7.49 electrons, and dxy + dx²−y² − (dxz + dyz)/2 − dz² is +0.06, with z along the axis of Vzz. These counts move charge from anions to cations, so they compare only between sites with like neighbours, and to about 0.03 electron. A positive imbalance makes Vzz more positive, but uneven p orbitals, which aren't counted, often outweigh it."]}, "run_times": {"this_property": ["r²SCAN single point with electric field gradients, 2 runs (18 atoms): 26 s (200 k-points) and 41 s (420 k-points) on 16 vCPUs (AMD EPYC).", "r²SCAN single point (18 atoms, 200 k-points): 47 s on 16 vCPUs (Intel Xeon).", "Together these used 30 vCPU-minutes."]}}